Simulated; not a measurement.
{"formula": "Cu3Ag", "space_group": "P-1", "property": "electric field gradients and quadrupole couplings", "method": {"name": "r²SCAN", "program": "dft", "known_error": "In our tests on 74 crystals, 83 quadrupole couplings of various elements lay typically 10% from the measured ones, and within 25% four times in five, though small ones can be far off."}, "notes": ["The gradients are for atoms at rest. Vzz is the tensor's principal value of largest size. A coupling is the size of eQVzz/h, for the isotope's tabulated quadrupole moment Q (Stone, IAEA, INDC(NDS)-0833, 2021). A site's number counts its element's sites in the structure's order."], "caution": "Some of these results are doubtful; see the notes after them.", "structure": {"cell": {"a": 4.501, "b": 4.593, "c": 5.367, "alpha": 72.51, "beta": 89.7, "gamma": 78.92}, "sites": [["Cu", "2i", 0.1169, 0.2535, 0.2052], ["Cu", "2i", 0.1323, 0.261, 0.6676], ["Cu", "2i", 0.3705, 0.7617, 0.5582], ["Ag", "2i", 0.3582, 0.7543, 0.067]], "relaxed_in": "r²SCAN", "starting_structure": "a calculated one from the Open Quantum Materials Database"}, "values": {"sites": {"Cu1": {"Vzz_1e21_V_per_m2": -0.34, "asymmetry": 0.45, "Vzz_axis": "at 43° to its shortest bond (to Cu)", "isotope": "63Cu", "quadrupole_coupling_size_MHz": 1.83, "highest_NQR_line_MHz": 0.946}, "Cu2": {"Vzz_1e21_V_per_m2": -0.44, "asymmetry": 0.59, "Vzz_axis": "at 43° to its shortest bond (to Cu)", "isotope": "63Cu", "quadrupole_coupling_size_MHz": 2.36, "highest_NQR_line_MHz": 1.25}, "Cu3": {"Vzz_1e21_V_per_m2": -0.27, "asymmetry": 0.46, "Vzz_axis": "at 22° to its shortest bond (to Cu)", "isotope": "63Cu", "quadrupole_coupling_size_MHz": 1.42, "highest_NQR_line_MHz": 0.735}, "Ag": {"Vzz_1e21_V_per_m2": 1.1, "asymmetry": 0.26}}}, "ground_state": {"method": "r²SCAN", "program": "dft", "energy_above_hull_meV_per_atom": 93, "magnetic_order": "none"}, "notes_on_the_results": {"notes": ["At Cu1, a coarser mesh of k-points changes the gradient by 15%.", "At Cu2, a coarser mesh of k-points changes the gradient by 10%.", "At Cu3, a coarser mesh of k-points changes the gradient by 16%.", "By Löwdin's projections, Cu1's d orbitals hold 9.82 electrons, and dxy + dx²−y² − (dxz + dyz)/2 − dz² is 0.00, with z along the axis of Vzz; Cu2's d orbitals hold 9.82 electrons, and dxy + dx²−y² − (dxz + dyz)/2 − dz² is 0.00, with z along the axis of Vzz; Cu3's d orbitals hold 9.82 electrons, and dxy + dx²−y² − (dxz + dyz)/2 − dz² is +0.01, with z along the axis of Vzz. These counts move charge from anions to cations, so they compare only between sites with like neighbours, and to about 0.03 electron. A positive imbalance makes Vzz more positive, but uneven p orbitals, which aren't counted, often outweigh it.", "At Ag, a coarser mesh of k-points may change the gradient by up to a quarter, or by 0.04 × 10²¹ V/m² where it is small.", "The remaining notes are on the crystal's structure and ground state.", "Another structure of this formula, one from OQMD in space group P4/nmm, lies 35 meV per atom below the crystal."]}, "run_times": {"this_property": ["r²SCAN single point with electric field gradients, 2 runs (8 atoms): 42 s (1,890 k-points) and 60 s (4,104 k-points) on 16 vCPUs (AMD EPYC).", "r²SCAN single point (8 atoms, 924 k-points): 24 s on 16 vCPUs (AMD EPYC).", "Together these used 34 vCPU-minutes."]}}